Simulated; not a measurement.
{"title": "Infrared bands before and after a step. Ligand's removal by a hydrogen atom, on α-cristobalite SiO₂(101) with 4.9 single silanols per nm²: first HfI₄ binds at O–H and loses I as HI; and in this step an H atom takes the grafted group's I, as HI", "sort": "ligand's removal by a hydrogen atom", "process": "Steps of this sort occur in a plasma's half-cycle of atomic layer deposition. These molecules and this surface are one of many combinations that were calculated for comparison, and need not be a working process.", "equation": "O–HfI₃* + H → O–HfI₂* + HI", "notation": "A star marks what is bound to the surface. The atoms before a grafted atom count the surface's hydrogens that its ligands have taken, and it may be bonded to more.", "surface": "α-cristobalite SiO₂(101) with 4.9 single silanols per nm², carrying the product of O–H* + HfI₄ → O–HfI₃* + HI. Its Hf atom is bonded to one O and one OH of the face's own", "molecules": ["HfI₄, hafnium tetraiodide", "H, hydrogen atom", "HI, hydrogen iodide"], "series": [{"series": "on α-cristobalite SiO₂(101) with 4.9 single silanols per nm²: first MI₄ binds at O–H and loses I as HI; and in this step an H atom takes the grafted group's I, as HI", "what_changes": "the central atom M", "here": "Hf"}, {"series": "on α-cristobalite SiO₂(101) with 4.9 single silanols per nm²: first HfL₄ binds at O–H and loses L as HL; and in this step an H atom takes the grafted group's L, as HL", "what_changes": "the ligand L", "here": "I"}], "method": {"structures": "The slab was cut from the bulk crystal, with two sheets of tetrahedra. Its lowest layers are held at the bulk's places, and their cut bonds are capped with H. Its top was annealed with the learned potential PET-MAD-S 1.6, and r²SCAN+rVV10 then chose among several forms. The cell has r²SCAN+rVV10's own lattice constants. A learned potential (or in a few steps a rule) proposed the step's product, and r²SCAN+rVV10 in our DFT code relaxed it and the surface before the step. Lower forms may exist. The periodic cell is 12.86 by 12.86 Å at 99°, with about 10 Å of vacuum along z. For this record each method relaxed all but the 40 held atoms again, in that same cell, by our quasi-Newton optimiser on VASP's forces, to 0.015 eV/Å unless a doubt says otherwise.", "dft": "Plane-wave PAW DFT in VASP 6.6.1, with a cutoff of 520 eV, the Γ point alone, Gaussian smearing of 0.01 eV, a dipole correction, and no spin unless a note says so. A value is r²SCAN+rVV10's unless it names another method.", "vibrations": "Each method's force constants are from central differences of its forces, at ±0.03 Å, or ±0.015 Å for an H on C, N, O, F or another H. Only the atoms whose positions are listed move: the added and the reacting groups, some other groups whose bond to H the step stretches, shortens or turns, and some of the atoms that hold them. The others are held in place, and atoms that a translation of the slab relates share their constants.", "bands": "A band gathers nearby modes with one assignment, and gives their summed intensity and their mean wavenumber, weighted by the intensities of r²SCAN+rVV10's modes. Another method's modes, and those with every moving H replaced by D, are matched by overlap, and left out where that is poor. Modes under 300 cm⁻¹ aren't given, nor the slab's own, nor most that are dark because like groups move out of phase. A band's coupling is the kinetic energy that the held neighbours would have as free masses, as a share of its own. It's stated from 4%, where the band is less sure, and the band is left out from 8%, or from 30% for a ligand's own motion. Some that are given still lie among the slab's own phonons, and would mix with them.", "assignments": "Our code makes the assignments, by each bond's share of the potential energy and the bends' kinetic energies. Shares are rough for bends, and for bonds in a ring or a bridge, so a name with a share under half is unsure too. “On” lists a group's bonded neighbours, and a dash says nothing of a bond's order. A skeletal bend changes the directions of the named atom's bonds to heavy atoms. Its share is scaled down above 1100 cm⁻¹, where such motion is mostly recoil. A group is called hydrogen-bonded if its H points towards a C, N, O or F within 2.2 Å, and weakly so within 2.6 Å. Those limits are 2.3 and 2.9 Å for a heavier chalcogen or halogen, and 1.8 and 2.05 Å for a hydride. A force constant is the Cartesian one between the bond's two atoms, along the bond, and not a valence one.", "intensities": "An intensity is the usual double-harmonic one, per mole of cells, for only the named directions of the field. The normal one is from the slope of the whole cell's dipole, so it includes the slab's screening, and is that for a field in the vacuum. That slope is found from the forces in fields of ±0.1 V/Å in PBEsol, and otherwise from the displacements. The in-plane one sums both directions, from PBEsol's Born charges by perturbation theory, with no dipole correction. These are rough on so few k-points, and what their sum misses zero by is taken off the slab's own heavy atoms. No in-plane one is given for a structure with spin, a gap under 0.5 eV or Born charges that failed our checks, where a band that looks weak may be strong for a field along the surface.", "anharmonicity": "“With anharmonicity” is an estimate for stretches of H, which takes each bond as a Morse oscillator whose exponent is from DFT's forces at ±0.06 Å, with one exponent for all of a carbon's H. It's rough for hydrogen-bonded groups."}, "known_errors": ["Against 27 measured bands of groups on oxides and nitrides, mostly as powders or films, r²SCAN+rVV10's wavenumbers (with anharmonicity for stretches of H, and otherwise harmonic) are a median 1.5% off, or 27 cm⁻¹, with 11 too high. 25 are within 6%, and the worst is 9% off. Of 24 differences of 20 cm⁻¹ or more between like bands, 19 have the right sign, and their median error is 60%. 2 more measured bands couldn't be matched with a calculated one. 1 hadn't finished, and couldn't turn the verdict. That missed our marks, which were a median of 2.5%, nine in ten within 6%, four signs in five, and differences to 50%.", "Intensities weren't checked on surfaces. In 21 measured bands of 8 small gases, r²SCAN+rVV10's are a median 18% off, and lie between 0.7 and 1.6 times the measured ones, which are themselves unsure by 10 to 20%.", "The former's intensities of over 10 km/mol changed by a median of under 1% (at most 87%).", "The former's intensities of over 10 km/mol changed by a median 3% (at most 25%).", "Wavenumbers are unscaled, and are for this one structure at rest, with its periodic images moving in phase. Overtones, Fermi resonances, line widths, temperature, other conformers and sites, and coupling to groups that are held are all left out."], "before_the_step": {"moving_atoms": "HfSi₄H₃O₄I₃", "modes_given": "11 of 45", "bands": [{"assignment": "O–H stretch of weakly hydrogen-bonded OH on Si", "at": "O97", "modes": 1, "harmonic_per_cm": {"r²SCAN+rVV10": 3713, "rev-vdW-DF2": 3568, "PBEsol": 3471}, "with_anharmonicity_per_cm": 3511, "harmonic_with_D_per_cm": 2704, "bond_Å": {"r²SCAN+rVV10": 0.966, "rev-vdW-DF2": 0.977, "PBEsol": 0.983}, "force_constant_eV_per_Å2": 47.2, "hydrogen_bond": "2.76 Å from H to I"}, {"assignment": "O–H stretch of weakly hydrogen-bonded OH on Si", "at": "O106", "modes": 1, "harmonic_per_cm": {"r²SCAN+rVV10": 3617, "rev-vdW-DF2": 3459, "PBEsol": 3420}, "with_anharmonicity_per_cm": 3393, "harmonic_with_D_per_cm": 2635, "bond_Å": {"r²SCAN+rVV10": 0.969, "rev-vdW-DF2": 0.982, "PBEsol": 0.986}, "force_constant_eV_per_Å2": 44.8, "hydrogen_bond": "2.60 Å from H to I"}, {"assignment": "O–H stretch of hydrogen-bonded OH on Hf and Si", "at": "O105", "modes": 1, "harmonic_per_cm": {"r²SCAN+rVV10": 3491, "rev-vdW-DF2": 3341, "PBEsol": 3183}, "with_anharmonicity_per_cm": 3273, "harmonic_with_D_per_cm": 2543, "normal_intensity_km_per_mol": {"r²SCAN+rVV10": 0.6, "rev-vdW-DF2": 0.8, "PBEsol": 2.6}, "bond_Å": {"r²SCAN+rVV10": 0.98, "rev-vdW-DF2": 0.992, "PBEsol": 1.002}, "force_constant_eV_per_Å2": 41.9, "hydrogen_bond": "2.10 Å from H to O"}, {"assignment": "bend of OH on Hf and Si", "at": "O105", "modes": 1, "harmonic_per_cm": {"r²SCAN+rVV10": 1153, "rev-vdW-DF2": 1136, "PBEsol": 1176}, "harmonic_with_D_per_cm": 873}, {"assignment": "Si–O stretch of O on Hf and Si", "at": "O98", "share_percent": 52, "mixed_with": "Hf–O stretch of O on Hf and Si (27%)", "modes": 1, "harmonic_per_cm": {"r²SCAN+rVV10": 1018, "rev-vdW-DF2": 988, "PBEsol": 996}, "harmonic_with_D_per_cm": 1020, "in_plane_intensity_km_per_mol": {"PBEsol": 300}, "bond_Å": {"r²SCAN+rVV10": 1.622, "rev-vdW-DF2": 1.633, "PBEsol": 1.632}, "force_constant_eV_per_Å2": 22.3}, {"assignment": "Si–O stretch of OH on Si", "at": "O97 O106", "share_percent": 71, "mixed_with": "motion of the slab's own bonds (19%)", "modes": 2, "harmonic_per_cm": {"r²SCAN+rVV10": 953, "rev-vdW-DF2": 925, "PBEsol": 931}, "range_per_cm": [931, 959], "by_field_per_cm": {"normal": 948, "in_plane": 956}, "harmonic_with_D_per_cm": 935, "bond_Å": {"r²SCAN+rVV10": 1.626, "rev-vdW-DF2": 1.64, "PBEsol": 1.636}, "force_constant_eV_per_Å2": 26.3}, {"assignment": "bend of OH on Si", "at": "O97 O106", "share_percent": 62, "mixed_with": "Si–O stretch of OH on Si (19%); motion of the slab's own bonds (17%)", "coupling_percent": 4, "modes": 2, "harmonic_per_cm": {"r²SCAN+rVV10": 870, "rev-vdW-DF2": 852, "PBEsol": 860}, "range_per_cm": [866, 881], "by_field_per_cm": {"normal": 878, "in_plane": 869}}, {"assignment": "Si–O stretch of OH on Hf and Si", "at": "O105", "coupling_percent": 5, "modes": 1, "harmonic_per_cm": {"r²SCAN+rVV10": 817, "rev-vdW-DF2": 788, "PBEsol": 796}, "harmonic_with_D_per_cm": 803, "normal_intensity_km_per_mol": {"r²SCAN+rVV10": 45, "rev-vdW-DF2": 42, "PBEsol": 40}, "bond_Å": {"r²SCAN+rVV10": 1.679, "rev-vdW-DF2": 1.692, "PBEsol": 1.689}, "force_constant_eV_per_Å2": 18.0}, {"assignment": "torsion of OH on Si", "at": "O106", "modes": 1, "harmonic_per_cm": {"r²SCAN+rVV10": 458, "rev-vdW-DF2": 449, "PBEsol": 477}, "harmonic_with_D_per_cm": 328, "normal_intensity_km_per_mol": {"r²SCAN+rVV10": 0.1, "rev-vdW-DF2": 0.0, "PBEsol": 0.2}}], "strongest_left_out_for_their_coupling": ["torsion of OH on Si", "bend of OH on Hf and Si", "skeletal bend at Hf on three I and two O", "Hf–O stretch of OH on Hf and Si"], "agreement": "rev-vdW-DF2's wavenumbers lie a mean 3.1% below r²SCAN+rVV10's, and it agrees on the order of 9 of 9 pairs of bands 20 to 200 cm⁻¹ apart. PBEsol's wavenumbers lie a mean 2.5% below r²SCAN+rVV10's, and it agrees on the order of 9 of 9 pairs of bands 20 to 200 cm⁻¹ apart.", "positions_Å": "Si73 4.90 7.49 11.07; Si74 1.26 10.61 11.12; Si81 5.03 12.21 11.45; Si82 1.28 15.48 11.53; O97 5.02 8.37 12.44; O98 1.69 11.22 12.56; H101 4.65 8.06 13.27; H102 4.93 10.43 12.82; O105 4.64 11.36 12.85; O106 0.90 14.86 12.98; H109 1.60 14.70 13.63; Hf112 2.70 11.63 14.14; I113 3.56 9.39 15.43; I114 3.93 14.07 14.61; I115 0.55 12.13 15.71"}, "after_the_step": {"moving_atoms": "HfSi₄H₃O₄I₂", "modes_given": "11 of 42", "bands": [{"assignment": "O–H stretch of OH on Si", "at": "O97", "modes": 1, "harmonic_per_cm": {"r²SCAN+rVV10": 3817, "rev-vdW-DF2": 3687, "PBEsol": 3695}, "with_anharmonicity_per_cm": 3631, "harmonic_with_D_per_cm": 2779, "bond_Å": {"r²SCAN+rVV10": 0.962, "rev-vdW-DF2": 0.972, "PBEsol": 0.973}, "force_constant_eV_per_Å2": 49.8}, {"assignment": "O–H stretch of weakly hydrogen-bonded OH on Si", "at": "O106", "modes": 1, "harmonic_per_cm": {"r²SCAN+rVV10": 3552, "rev-vdW-DF2": 3405, "PBEsol": 3365}, "with_anharmonicity_per_cm": 3321, "harmonic_with_D_per_cm": 2588, "bond_Å": {"r²SCAN+rVV10": 0.973, "rev-vdW-DF2": 0.985, "PBEsol": 0.989}, "force_constant_eV_per_Å2": 43.3, "hydrogen_bond": "2.61 Å from H to I"}, {"assignment": "O–H stretch of hydrogen-bonded OH on Hf and Si", "at": "O105", "modes": 1, "harmonic_per_cm": {"r²SCAN+rVV10": 3538, "rev-vdW-DF2": 3379, "PBEsol": 3261}, "with_anharmonicity_per_cm": 3325, "harmonic_with_D_per_cm": 2577, "normal_intensity_km_per_mol": {"r²SCAN+rVV10": 0.3, "rev-vdW-DF2": 1.8, "PBEsol": 8.4}, "bond_Å": {"r²SCAN+rVV10": 0.977, "rev-vdW-DF2": 0.99, "PBEsol": 0.998}, "force_constant_eV_per_Å2": 43.1, "hydrogen_bond": "2.15 Å from H to O"}, {"assignment": "bend of OH on Hf and Si", "at": "O105", "modes": 1, "harmonic_per_cm": {"r²SCAN+rVV10": 1125, "rev-vdW-DF2": 1100, "PBEsol": 1117}, "harmonic_with_D_per_cm": 854}, {"assignment": "Si–O stretch of O on Hf and Si", "at": "O98", "share_percent": 58, "mixed_with": "Hf–O stretch of O on Hf and Si (22%)", "modes": 1, "harmonic_per_cm": {"r²SCAN+rVV10": 1028, "rev-vdW-DF2": 992, "PBEsol": 1003}, "harmonic_with_D_per_cm": 1031, "bond_Å": {"r²SCAN+rVV10": 1.611, "rev-vdW-DF2": 1.624, "PBEsol": 1.622}, "force_constant_eV_per_Å2": 25.0}, {"assignment": "Si–O stretch of OH on Si", "at": "O106", "share_percent": 62, "mixed_with": "motion of the slab's own bonds (21%); bend of OH on Si (15%)", "modes": 1, "harmonic_per_cm": {"r²SCAN+rVV10": 969, "rev-vdW-DF2": 940, "PBEsol": 947}, "harmonic_with_D_per_cm": 944, "bond_Å": {"r²SCAN+rVV10": 1.619, "rev-vdW-DF2": 1.633, "PBEsol": 1.629}, "force_constant_eV_per_Å2": 27.7}, {"assignment": "bend of OH on Si", "at": "O97 O106", "share_percent": 52, "mixed_with": "Si–O stretch of OH on Si (29%); motion of the slab's own bonds (17%)", "modes": 2, "harmonic_per_cm": {"r²SCAN+rVV10": 915, "rev-vdW-DF2": 893, "PBEsol": 903}, "range_per_cm": [915, 924]}, {"assignment": "Si–O stretch of OH on Si", "at": "O97", "share_percent": 61, "mixed_with": "motion of the slab's own bonds (21%); bend of OH on Si (17%)", "coupling_percent": 4, "modes": 1, "harmonic_per_cm": {"r²SCAN+rVV10": 883, "rev-vdW-DF2": 851, "PBEsol": 856}, "harmonic_with_D_per_cm": 891, "bond_Å": {"r²SCAN+rVV10": 1.64, "rev-vdW-DF2": 1.654, "PBEsol": 1.652}, "force_constant_eV_per_Å2": 24.6}, {"assignment": "Si–O stretch of OH on Hf and Si", "at": "O105", "coupling_percent": 6, "modes": 1, "harmonic_per_cm": {"r²SCAN+rVV10": 808, "rev-vdW-DF2": 771, "PBEsol": 780}, "harmonic_with_D_per_cm": 795, "bond_Å": {"r²SCAN+rVV10": 1.682, "rev-vdW-DF2": 1.697, "PBEsol": 1.694}, "force_constant_eV_per_Å2": 17.7}, {"assignment": "torsion of OH on Si", "at": "O106", "modes": 1, "harmonic_per_cm": {"r²SCAN+rVV10": 458, "rev-vdW-DF2": 427, "PBEsol": 461}, "harmonic_with_D_per_cm": 334, "normal_intensity_km_per_mol": {"r²SCAN+rVV10": 0.5, "rev-vdW-DF2": 0.9, "PBEsol": 2.1}}], "strongest_left_out_for_their_coupling": ["bend of OH on Hf and Si", "Hf–O stretch of OH on Hf and Si"], "agreement": "rev-vdW-DF2's wavenumbers lie a mean 3.8% below r²SCAN+rVV10's, and it agrees on the order of 11 of 11 pairs of bands 20 to 200 cm⁻¹ apart. PBEsol's wavenumbers lie a mean 2.9% below r²SCAN+rVV10's, and it agrees on the order of 11 of 11 pairs of bands 20 to 200 cm⁻¹ apart.", "positions_Å": "Si73 4.88 7.49 11.08; Si74 1.24 10.60 11.14; Si81 5.05 12.25 11.44; Si82 1.28 15.49 11.54; O97 4.98 8.33 12.48; O98 1.62 11.18 12.59; H101 4.83 7.87 13.32; H102 4.97 10.45 12.82; O105 4.70 11.39 12.84; O106 0.92 14.86 12.99; H109 1.65 14.63 13.60; Hf112 2.80 11.67 14.04; I113 1.69 10.66 16.27; I114 3.95 14.13 14.71"}, "difference_spectrum": {"about": "r²SCAN+rVV10's harmonic spectrum of the moving groups alone, after the step less before, for a field along the normal, with Gaussian lines 20 cm⁻¹ wide at half height. These are its largest peaks above 1080 cm⁻¹ that come from the bands given, each as the km/mol of one line of the same height. A band that only shifts makes a loss beside a gain, though one of the two can be too low or too weak to be listed. Gases aren't included. Nor are any groups that were held, whose intensities can change by as much or more, as an adsorbate screens or turns them.", "peaks": [{"per_cm": 3817, "mostly": "O–H stretch of OH on Si"}, {"per_cm": 3713, "mostly": "O–H stretch of weakly hydrogen-bonded OH on Si"}, {"per_cm": 3617, "mostly": "O–H stretch of weakly hydrogen-bonded OH on Si"}, {"per_cm": 3552, "mostly": "O–H stretch of weakly hydrogen-bonded OH on Si"}, {"per_cm": 1153, "mostly": "bend of OH on Hf and Si"}, {"per_cm": 1125, "mostly": "bend of OH on Hf and Si"}], "held_groups": "By PBEsol's forces in fields of ±0.1 V/Å, and with each bond as a local mode, the held bonds' stretches' summed normal intensity goes from 32 to 32 km/mol for 4 O–H."}, "notes": ["The runs after the step had spin. They started from the moments of our DFT code's search for the lowest electronic state, and r²SCAN+rVV10's held the total moment at 1 μB. No other state was tried in VASP.", "Each run's warm-up is at the atoms' fixed density, where VASP warns that the stress and forces aren't correct. Those forces aren't used."], "run_times": ["r²SCAN+rVV10 relaxation in VASP, after a rough warm-up in PBEsol, 2 runs (114 to 115 atoms): 1,179 to 1,368 s each on 32 vCPUs (AMD EPYC, Intel Xeon).", "r²SCAN+rVV10 force constants and dipole derivatives by finite differences in VASP, after a rough warm-up in PBEsol, 13 runs (114 to 115 atoms): 1,184 to 15,046 s each on 32 vCPUs (AMD EPYC, Intel Xeon).", "rev-vdW-DF2 relaxation in VASP, after a rough warm-up in PBEsol, 2 runs (114 to 115 atoms): 896 to 1,928 s each on 16 vCPUs (Intel Xeon).", "rev-vdW-DF2 force constants and dipole derivatives by finite differences in VASP, after a rough warm-up in PBEsol, 11 runs (114 to 115 atoms): 1,186 to 16,971 s each on 16 vCPUs (AMD EPYC, Intel Xeon).", "PBEsol relaxation in VASP, after a rough warm-up in PBEsol, 2 runs (114 to 115 atoms): 825 to 2,055 s each on 16 vCPUs (AMD EPYC, Intel Xeon).", "PBEsol force constants and dipole derivatives by finite differences in VASP, after a rough warm-up in PBEsol, 11 runs (114 to 115 atoms): 644 to 7,777 s each on 16 vCPUs (AMD EPYC, Intel Xeon).", "PBEsol Born charges by perturbation theory in VASP, after a rough warm-up in PBEsol (115 atoms): 4,382 s on 16 vCPUs (AMD EPYC).", "PBEsol forces in two fields along the normal in VASP, after a rough warm-up in PBEsol, 2 runs (114 to 115 atoms): 497 to 882 s each on 16 vCPUs (AMD EPYC, Intel Xeon)."]}